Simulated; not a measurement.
{"material": "amorphous Sn₅₀Ga₂₁Al₁₅Zn₁₄ oxide", "family": "amorphous oxide semiconductors", "design": {"base": "Sn", "second": "Zn", "second_percent": 14, "third": "Al", "third_percent": 15, "fourth": "Ga", "fourth_percent": 21}, "nominal_atomic_percent": {"Al": 5.6, "Ga": 7.84, "O": 62.69, "Sn": 18.66, "Zn": 5.22}, "method": "One cell of this glass, which learned potentials quenched from the melt and DFT then relaxed. One cell's values scatter about the glass's. Springs kept the hot anions from pairing. So fast a quench leaves more disorder than a real glass has, and the composition may really crystallise or unmix. VASP then calculated the cells in r²SCAN+rVV10 at one k-point, without spin. A cell counts as relaxed if no force is over 0.15 eV/Å. A learned potential proposes how the ions follow a strain or a field, and directions in which it slides are pinned. That can leave one cell's modulus a fifth too high. The moduli are Voigt's averages, an upper bound. Neighbours are counted within 1.32 times the cation's usual distance to its three nearest anions, and their means are over the cations. The mean bond length averages each kind of bond's median. The formation energy is from the elements' crystals and molecules, whose runs had their own cutoff and k-meshes, with no correction. The electrons' responses are plain r²SCAN's. ε∞ is from our DFT code, by perturbation theory on a 3×3×3 mesh, with the cells as VASP had relaxed them. The ions' part of κ is VASP's, with Born charges from a finite field at one k-point. The spectrum is VASP's, of independent electrons on a 3×3×3 mesh, with the empty bands raised by HSE06's shift. Tauc's line is fitted where α is 30,000 to 200,000 per cm, and no gap is given where it ends well below the cells' lowest transitions. The index is at 633 nm, from our DFT code's ε∞, with that spectrum's dispersion.", "check_against_measurements": {"summary": "Against measurements on dense films and bulk glasses of oxides and oxynitrides, this method's mean error, and its root-mean-square error in a change, were: density 1% low and 5% (45 cases); Young's modulus 18% low and 21% (29 cases); index 1% high and 3% (34 cases); dielectric constant κ 3% low and 37% (76 cases); Tauc gap 13% low and 23% (31 cases, and 1 with no value). Over amorphous materials of all sorts, they were 1% high and 2% for 50 bond lengths, and 1% high and 13% for 53 coordination numbers. No formation energy or thermal conductivity was compared. Those cases had ε∞ from VASP's finite field at one k-point, so the index and κ with our DFT code's ε∞ haven't been compared with measurements.", "properties": {"density": {"bar": "met", "least_change_taken_as_resolved": "12%"}, "Young's modulus": {"bar": "missed, with an error in a change of 21% (23% among films), against a bar of 11% and 64% for predicting no change", "least_change_taken_as_resolved": "26%"}, "refractive index": {"bar": "missed, with an error in a change of 4.1% among films, against a bar of 3.5% and 19% for predicting no change", "least_change_taken_as_resolved": "7%"}, "dielectric constant κ": {"bar": "missed, with an error in a change of 37% (45% among films), against a bar of 15% and 90% for predicting no change", "least_change_taken_as_resolved": "57%"}, "mean bond length": {"bar": "missed, with an error in a change of 2.7% among films, against a bar of 2% and 22% for predicting no change", "least_change_taken_as_resolved": "4%"}, "mean coordination number": {"bar": "missed, with an error in a change of 13% (15% among films), against a bar of 10% and 69% for predicting no change", "least_change_taken_as_resolved": "17%"}}}, "atoms_in_the_cell": {"Al": 6, "Ga": 8, "O": 62, "Sn": 18, "Zn": 5}, "density_g_per_cm3": 5.997, "youngs_modulus_gpa": 148.072, "mean_coordination": 5.486, "mean_bond_length_angstrom": 2.014, "formation_energy_ev_per_atom": -1.995, "static_dielectric_constant": 15.667, "refractive_index": 2.062, "bulk_modulus_gpa": 140.619, "shear_modulus_gpa": 55.897, "electronic_dielectric_constant": 4.073, "hse06_gap_between_levels_at_gamma_ev": 2.31, "failures": [], "structure_from_the_learned_potential": {"cubic_cell_side_angstrom": 10.508, "positions_angstrom": {"Al": [[2.894, 9.859, 6.042], [5.748, 3.623, 7.06], [5.591, 7.608, 5.371], [7.277, 4.858, 4.646], [4.011, 10.258, 3.652], [9.101, 4.37, 2.525]], "Ga": [[0.855, 5.931, 2.808], [8.866, 6.71, 0.059], [2.386, 0.027, 0.398], [0.608, 8.322, 0.599], [7.827, 1.232, 6.616], [8.303, 3.535, 8.789], [0.6, 10.159, 3.534], [7.813, 6.603, 7.633]], "O": [[8.783, 0.962, 10.228], [1.841, 8.983, 9.831], [6.367, 2.996, 2.388], [1.563, 2.795, 5.13], [3.829, 0.707, 5.141], [0.776, 10.003, 1.593], [4.186, 6.403, 9.483], [8.024, 5.965, 5.815], [6.278, 5.123, 8.064], [3.557, 0.934, 9.714], [1.741, 8.577, 6.477], [8.384, 0.569, 2.206], [4.193, 9.637, 7.362], [3.948, 4.147, 6.602], [6.182, 0.493, 0.122], [2.183, 4.773, 2.005], [5.65, 6.179, 4.229], [6.066, 3.799, 5.317], [9.698, 1.614, 6.467], [5.137, 9.032, 9.674], [7.437, 2.89, 7.33], [2.625, 6.093, 4.146], [0.205, 6.981, 4.194], [4.968, 1.942, 7.355], [9.536, 7.646, 7.06], [1.72, 6.306, 7.719], [1.029, 1.289, 10.126], [7.112, 6.073, 0.473], [9.123, 2.998, 1.376], [6.873, 8.454, 2.05], [7.021, 3.236, 10.057], [1.957, 2.891, 8.056], [4.121, 6.897, 6.453], [2.556, 2.106, 1.386], [7.761, 5.508, 3.049], [10.435, 4.726, 6.609], [0.492, 1.508, 3.114], [1.943, 4.763, 9.929], [7.193, 0.097, 8.025], [9.827, 5.746, 1.494], [10.061, 3.076, 8.922], [4.485, 8.73, 4.505], [0.148, 6.946, 9.647], [7.256, 8.323, 4.716], [10.141, 9.986, 8.349], [6.401, 7.76, 7.022], [1.738, 7.295, 1.669], [0.245, 4.191, 3.429], [4.861, 5.063, 1.305], [8.826, 5.354, 8.871], [4.33, 3.714, 9.349], [1.961, 0.66, 6.892], [8.522, 3.56, 4.256], [3.832, 3.081, 4.041], [7.845, 7.77, 9.177], [4.412, 7.522, 1.736], [9.284, 8.591, 0.552], [9.52, 9.507, 4.221], [2.225, 9.613, 4.13], [5.652, 0.134, 2.934], [7.094, 0.894, 5.007], [3.522, 10.026, 1.816]], "Sn": [[7.51, 9.98, 3.615], [2.058, 3.049, 3.096], [6.185, 6.481, 2.251], [5.339, 9.422, 1.169], [4.735, 7.83, 8.114], [3.132, 6.035, 0.772], [8.421, 9.655, 9.434], [10.154, 1.255, 1.233], [0.732, 8.216, 8.12], [0.374, 4.986, 8.537], [5.812, 4.857, 10.03], [9.128, 7.59, 5.105], [3.144, 2.286, 6.284], [2.696, 2.801, 10.01], [7.276, 1.928, 1.09], [10.16, 3.324, 5.313], [5.203, 0.409, 8.664], [0.472, 1.373, 8.087]], "Zn": [[4.151, 4.917, 4.702], [3.324, 5.16, 8.097], [2.052, 6.731, 5.82], [5.788, 2.268, 4.029], [3.107, 7.789, 3.369]]}}, "structure_relaxed_by_dft": {"cubic_cell_side_angstrom": 10.496, "positions_angstrom": {"Al": [[2.878, 9.851, 6.032], [5.745, 3.621, 7.051], [5.58, 7.594, 5.357], [7.266, 4.85, 4.638], [4.014, 10.251, 3.649], [9.096, 4.374, 2.525]], "Ga": [[0.859, 5.925, 2.808], [8.852, 6.707, 0.066], [2.382, 0.029, 0.403], [0.608, 8.31, 0.595], [7.819, 1.221, 6.61], [8.296, 3.522, 8.789], [0.602, 10.149, 3.537], [7.798, 6.591, 7.629]], "O": [[8.776, 0.978, 10.208], [1.85, 8.973, 9.81], [6.351, 2.999, 2.385], [1.563, 2.788, 5.127], [3.824, 0.709, 5.137], [0.772, 9.994, 1.595], [4.169, 6.399, 9.474], [8.018, 5.947, 5.813], [6.269, 5.119, 8.056], [3.559, 0.936, 9.7], [1.723, 8.572, 6.457], [8.381, 0.574, 2.206], [4.177, 9.623, 7.345], [3.948, 4.142, 6.589], [6.193, 0.482, 0.115], [2.182, 4.755, 1.992], [5.648, 6.159, 4.222], [6.063, 3.788, 5.311], [9.69, 1.604, 6.458], [5.132, 9.013, 9.66], [7.43, 2.887, 7.318], [2.623, 6.078, 4.129], [0.219, 6.962, 4.225], [4.964, 1.944, 7.35], [9.514, 7.649, 7.056], [1.709, 6.306, 7.705], [1.028, 1.291, 10.118], [7.103, 6.059, 0.477], [9.118, 3.006, 1.37], [6.88, 8.449, 2.036], [7.003, 3.232, 10.052], [1.965, 2.887, 8.046], [4.104, 6.888, 6.435], [2.565, 2.1, 1.388], [7.765, 5.516, 3.052], [10.434, 4.717, 6.596], [0.495, 1.515, 3.116], [1.925, 4.757, 9.92], [7.18, 0.09, 8.012], [9.823, 5.752, 1.502], [10.059, 3.072, 8.908], [4.498, 8.717, 4.475], [0.141, 6.948, 9.639], [7.244, 8.293, 4.692], [10.12, 9.976, 8.358], [6.387, 7.755, 7.006], [1.745, 7.294, 1.674], [0.244, 4.188, 3.428], [4.853, 5.056, 1.312], [8.816, 5.346, 8.863], [4.323, 3.708, 9.346], [1.955, 0.658, 6.889], [8.51, 3.554, 4.246], [3.833, 3.072, 4.034], [7.823, 7.765, 9.174], [4.417, 7.515, 1.721], [9.266, 8.593, 0.567], [9.506, 9.486, 4.22], [2.232, 9.6, 4.129], [5.653, 0.138, 2.927], [7.088, 0.879, 4.997], [3.521, 10.009, 1.82]], "Sn": [[7.504, 9.957, 3.603], [2.063, 3.045, 3.093], [6.182, 6.479, 2.251], [5.335, 9.408, 1.162], [4.72, 7.818, 8.097], [3.127, 6.025, 0.768], [8.391, 9.651, 9.444], [10.142, 1.258, 1.234], [0.725, 8.219, 8.109], [0.373, 4.984, 8.524], [5.799, 4.851, 10.025], [9.111, 7.575, 5.105], [3.144, 2.286, 6.28], [2.694, 2.8, 10.0], [7.266, 1.93, 1.093], [10.145, 3.312, 5.303], [5.194, 0.403, 8.646], [0.472, 1.368, 8.082]], "Zn": [[4.147, 4.912, 4.698], [3.317, 5.164, 8.067], [2.004, 6.724, 5.79], [5.783, 2.249, 4.029], [3.099, 7.782, 3.352]]}}, "run_times": ["r²SCAN response to a field in our DFT code, 4 runs (99 to 102 atoms): 24 to 31 s each on one H100."]}